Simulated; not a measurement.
{"formula": "UNb2O6", "space_group": "C2/m", "property": "refractive index and optical absorption", "method": {"name": "r²SCAN+U by independent particles, moved to HSE06's gap, without excitons, local fields, phonons or spin–orbit coupling", "program": "dft", "known_error": "We have no test on magnets, and in our tests on 54 other crystals with direct gaps over 1.2 eV, it missed the refractive index measured below the gap by 3% on average."}, "notes": ["In a magnet one shift for all transitions is crude, and those within an ion's own shell, which colour many such crystals, are missing. With uranium, spin–orbit coupling could lower the edge by anything from almost nothing to about 1.2 eV, and no value from this spectrum is corrected for that. If p, d or f levels of uranium form a band edge, spin–orbit coupling mixes them, which can brighten a weak or forbidden transition, though not one that parity forbids. r²SCAN+U misplaces the f levels of uranium, so the transitions from or to them are unreliable.", "Spin–orbit coupling, which is left out, splits a partly filled f shell, and may change the gap and this spectrum markedly.", "The onsets share the error of HSE06's gap. We have no test on such magnets, and in our tests on four magnetic dioxides of actinides HSE06 missed the measured gap by 0.3 eV on average.", "The remaining notes are on the crystal's structure and ground state.", "The ground state's moments on uranium are the spins alone, without the orbital moments that spin–orbit coupling brings. The real moments on uranium, and their order, may be quite different, or they may vanish.", "An order of f orbitals can distort a crystal far more here than it really does.", "In our tests on UO₂, CeO₂ and CeF₃, the gap in r²SCAN+U was about 1 to 3 eV too narrow (against the measured gaps in Chen and Kaltsoyannis, J. Phys. Chem. C 126, 11426, 2022; Lukens et al., Chemical Science, 2023; and Itoh et al., Journal of Luminescence, 2009).", "r²SCAN+U can choose the wrong magnetic order, or give one to a crystal that really has none."], "structure": {"cell": {"a": 5.279, "b": 8.89, "c": 5.081, "beta": 91.86}, "sites": [["U", "2a", 0, 0, 0], ["Nb", "4h", 0, 0.3503, 0.5], ["O", "4i", 0.3398, 0, 0.7523], ["O", "8j", 0.1873, 0.1753, 0.2822]], "relaxed_in": "r²SCAN+U (U = 1 eV on uranium)", "starting_structure": "a guess, made by putting other elements into another crystal's structure, and relaxing or resizing it with learned potentials"}, "values": {"refractive_index_at_long_wavelengths": 2.56, "electronic_permittivity": 6.57, "refractive_index_at_589_nm": 3.24, "refractive_index_at_589_nm_by_polarisation": {"at 15° from c": 2.7, "at 13° from a": 3.27, "along b": 3.71}, "birefringence_at_long_wavelengths": 0.334, "birefringence_at_589_nm": 1.012, "abbe_number": null, "onset_of_direct_absorption_at_1_per_μm_eV": 1.87, "onset_above_band_gap_eV": 0.01, "onset_of_direct_absorption_at_10_per_μm_eV": 2.04, "direct_absorption_at_589_nm_per_μm": 15, "efficiency_of_an_ideal_solar_cell_0.5_μm_thick_by_direct_absorption_percent": 25.4}, "ground_state": {"method": "r²SCAN+U", "program": "dft", "energy_above_hull_meV_per_atom": 43, "magnetic_order": "antiferromagnetic"}, "notes_on_the_results": {"notes": ["Every transition is moved up by 0.76 eV, which makes the least direct gap 1.86 eV, as in HSE06. That is also its band gap.", "The transition across r²SCAN+U's least direct gap is weak: its Kane energy 2|p|²/m is 0.03 eV, as a mean over polarisations. The first transition at that point whose mean Kane energy is 1 eV or more lies 2.20 eV higher.", "The polarisations' onsets lie close together: their spread, from where one reaches 1 per μm to where all do, is 0.06 eV.", "Up to 9 eV, the mean ε₂, smoothed by 0.1 eV, has peaks of 4.9 at 2.6 eV, 5.6 at 4.1 eV and 6.3 at 6.4 eV.", "Light of 589 nm lies above the direct gap, so the index there is the real part of a complex one, which we haven't tested and which can change fast with the wavelength. The mean index doesn't rise from 656 nm to 486, where it is 3.16 and 2.82, so it has no Abbe number.", "Sunlight (AM1.5G) offers 18.0 mA/cm² above the band gap of 1.86 eV, of which a film 500 nm thick on a mirror, with no reflection at its front, absorbs 17.7. With only the radiative loss of a perfect absorber with that gap, a film's efficiency would be 25.4%.", "The remaining notes are on the crystal's structure and ground state.", "The crystal's relaxation began in space group P-31m with 9 atoms in the primitive cell, and didn't keep that symmetry."]}, "run_times": {"this_property": ["HSE06 single point with band energies, 2 runs (18 atoms, 36 k-points, bands at 7 k-points, spin-polarised): 6.0 to 7.9 min each on 16 vCPUs (Intel Xeon).", "PBEsol+U single point, 3 runs (18 atoms, 12 k-points, spin-polarised): 9 to 59 s each on 4 vCPUs (Intel Xeon), summing to 1.9 min.", "PBEsol+U search for the lowest filling of the orbitals (18 atoms, 12 k-points, spin-polarised, light settings): 77 s on 4 vCPUs (Intel Xeon).", "r²SCAN+U single point with independent-particle optics, 2 runs (18 atoms, 180 k-points, spin-polarised): 57 s (1 k-point for the optics, 68 empty bands) and 21 min (97 empty bands, k·p interpolation between the k-points) on 16 vCPUs (Intel Xeon).", "Together these used 9.8 vCPU-hours."]}}